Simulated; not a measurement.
{"formula": "CsLiZn2Br6", "space_group": "C2/c", "property": "Bader charges", "method": {"name": "r²SCAN+rVV10, with Bader's analysis of the density", "program": "our DFT code", "known_error": "In our tests on over 100 crystals, our DFT code's and VASP's mean charges of an element differed by 0.01 e in the median, and by about 0.3 e at most, in perchlorates, where our DFT code's match a calculation with all the electrons."}, "notes": ["A Bader charge is not an oxidation state: in a salt it's usually smaller, and in an alloy it also counts how the atoms share the space.", "Our own script averages the atoms' charges, and gives any maximum of the density on a bond between two like atoms of a non-metal or metalloid to those atoms.", "The remaining notes are on the crystal's structure and ground state.", "The gap of a halide in r²SCAN+rVV10 is typically 25 to 35% too narrow, by our tests."], "caution": "The crystal's structure or ground state is in some doubt; see the notes after the results.", "structure": {"cell": {"a": 13.555, "b": 15.983, "c": 6.446, "beta": 96.58}, "sites": [["Cs", "4e", 0, 0.1191, 0.25], ["Li", "4e", 0, 0.6257, 0.25], ["Zn", "8f", 0.1947, 0.4219, 0.192], ["Br", "8f", 0.1093, 0.3053, 0.0336], ["Br", "8f", 0.1323, 0.0843, 0.7738], ["Br", "8f", 0.136, 0.4419, 0.5428]], "relaxed_in": "r²SCAN+rVV10", "starting_structure": "a calculated one from the Alexandria database"}, "values": {"mean_charges_e": {"Cs": 0.87, "Li": 0.9, "Zn": 1.03, "Br": -0.64}, "mean_basin_volumes_Å3": {"Cs": 39.4, "Li": 4.0, "Zn": 13.9, "Br": 40.7}}, "ground_state": {"method": "r²SCAN+rVV10", "program": "our DFT code", "energy_above_hull_meV_per_atom": 60, "magnetic_order": "none"}, "notes_on_the_results": {"notes": ["The basins leave out 9% of the cell, where the density is under 0.001 electrons per bohr³.", "The remaining notes are on the crystal's structure and ground state.", "The crystal's relaxation moved far from the starting structure.", "The crystal lies 60 meV per atom above another structure of this formula, one from our own calculations in space group P1."]}, "run_times": {"this_property": ["Our DFT code, r²SCAN+rVV10 single point with Bader charges (20 atoms, 75 k-points): 25 s on 16 vCPUs (Intel Xeon)."]}}